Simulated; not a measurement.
{"film": "amorphous In–Zn oxide (In:Zn = 1:3)", "defect": "one added H", "method": "Plane-wave PAW DFT in VASP 6.6.1, with the potentials In_d, Ga_d_GW, Zn, O and H, at 450 eV, in a periodic amorphous cell of about 72 metal atoms, made self-consistent at the one k-point (¼, ¼, ¼). Each run begins with a rough one in PBEsol, which in a charged cell gives a BRMIX warning, as it starts from neutral atoms. Every run is a single point at a structure that r²SCAN relaxed in our DFT code, in a cell that a learned potential had quenched. A defect's structure is a minimum from a search about one site. It needn't be the lowest there, nor its charge the stable one. The cell has one defect for about 100 O, and a uniform background cancels any charge. Its O are matched to the perfect film's by the least movement, which also names any vacant site, and a distance from the defect is from the nearest of that site and its H. r²SCAN and LAK are meta-GGAs, and HSE06 is a screened hybrid. A shift is a core electron's binding energy, as XPS sees it, less its element's mean in the perfect cell. An initial-state shift has no hole, and is that of the depth of r²SCAN's 1s level, for the metals too. A shift with the hole comes from the cost in total energy of taking an electron from one atom's O 1s, In 3d, Ga 2p or Zn 2p shell and out of the cell, while the valence electrons relax, without spin, and the atoms and the other core electrons are held. That cost less the 1s level's depth is set against its mean over eight O, or two atoms of that metal, drawn at random from the perfect cell, and the difference is added to the initial-state shift. A defect's cell is aligned with the perfect one on the levels of the half of the atoms that lie furthest from the defect. The atoms described are any hydroxyl's O, the nearest metal to any H on metal and, where electrons are trapped, the nearby metal or pair of metals whose spheres gain most s electrons in r²SCAN. Beside an H, those must also match the metals that hold the electrons in our DFT code. If that leaves no O or no metal, the most changed one is added, which is that within 4 Å whose 1s level the defect moves most, up or down. In, Ga and Zn count as bonded to O within 2.65, 2.35 and 2.5 Å, and to H within 2.45, 2.2 and 2.25, and H to O within 1.3.", "film's_making": "The film is modelled by 7 cubic, periodic and stoichiometric cells of 153 atoms, with no surface and no hydrogen of their own. A learned potential cooled each from a melt, at 30 K/ps from 1,900 to 700 K, at no pressure. Most compositions were cooled more slowly, but those like this one then tend to crystallise. 3 more of this film's cells were dropped for beginning to crystallise. r²SCAN relaxed the cells to zero pressure, though a cube keeps a shear stress of about 1 GPa, and aged them: it put a vacancy (neutral, and +2) or a proton at each O, or a hydride beside each metal atom, relaxed, undid that and relaxed again, and kept any form that was over 0.04 eV lower with no O–O or metal–metal bond. A wider search can still find lower ones. A sputtered or ALD film isn't made so, and its structure may differ.", "known_errors": "An initial-state shift can have the wrong sign beside a defect: in our first 450 or so defects, r²SCAN's hole added 0.4 to 1.0 eV at a hydroxyl, and took 0.3 to 1.0 eV from a metal with trapped electrons, 0.2 ± 0.1 from a hydride's metal and 0.1 ± 0.2 from an O beside a vacancy. Beside a charged defect that was alone, with no free carriers, the shifts would be roughly 0.2 eV higher for each positive charge and lower for each negative one, which can be 100% of them, and that isn't added. The few drawn atoms leave the zero of the shifts with a hole unsure by about 0.04 eV, or 8% of a shift of 0.5 eV. In five defects' cells, a cutoff of 600 eV or four k-points moved r²SCAN's shifts by at most 0.01 eV, or 2% of their mean size. Between gases, such shifts were within about 5% of those of PySCF with all electrons, though each metal had only two or three gases. No larger cell was tried, and no second code has repeated a film.", "lab_check": "Against hydroxyls' measured O 1s shifts in eight crystalline hydroxides and oxyhydroxides, r²SCAN's were 14% (0.16 eV) off on average, mostly too small, which passes our bar of 25%. LAK's and HSE06's were 12% off. In amorphous InGaZnO₄, ZnGa₂O₄ and ZnAl₂O₄, seven separations of O 1s from a metal's line, less the same in that metal's own oxide, were 92% (0.23 eV) off in r²SCAN, which misses that bar, though the sources themselves scatter by 0.1 to 0.3 eV. The shifts of metal–metal bonds in GaSe and InSe had the right sign and were 33% too small, but are too few for a test. No shift at a vacancy or a hydride was checked.", "series": "XPS shifts: added H atoms in amorphous In–Zn oxide (In:Zn = 1:3)", "cell": {"name": "cell 2, site 113", "atoms_with_no_defect": "In18 Zn54 O81", "side_Å": 12.27, "film's_density_g/cm³": 6.03}, "charge": "+1", "hydrogen_is": "a hydroxyl", "atoms_within_4_Å_of_the_defect_or_described_below,_by_their_numbers_in_this_cell,_xyz_in_Å": "H 153: 0.00 0.00 0.00; O 85: -0.33 0.83 0.44; O 81: 0.80 -1.28 -0.89; Zn 42: -0.53 0.52 2.38; In 11: -1.94 1.46 -0.87; Zn 23: 1.81 1.68 0.80; Zn 27: 1.98 -0.01 -1.67; Zn 38: 1.41 -2.11 0.72; O 107: 0.30 -1.36 2.25; Zn 44: -1.54 -1.88 1.62; O 73: 1.73 1.96 -1.33; Zn 70: -2.21 -1.85 -1.38; O 113: -0.93 1.52 -2.69; O 134: 1.25 1.36 2.80; O 125: -3.16 -0.21 -1.31; Zn 47: -0.20 -0.06 -3.54; O 124: -0.91 -1.76 -2.97; O 136: -3.04 -0.76 1.78; O 140: -1.96 -3.11 0.14; In 7: 0.79 -2.89 -2.34; O 152: -1.26 3.54 -0.89; O 151: 3.30 -1.70 1.14; O 77: -3.45 1.75 0.55; Zn 41: -0.16 3.86 0.75", "atoms": [{"line": "O 1s of atom 85", "is": "a hydroxyl's O", "neighbours_(and_how_many_O_each_metal_has)": "Zn at 1.98 Å (4 O), In at 2.17 Å (5 O), Zn at 2.33 Å (5 O); H at 0.996 Å", "from_the_defect_Å": 1.0, "in_the_perfect_film": "Zn at 1.90 Å (4 O), Zn at 2.04 Å (5 O), In at 2.09 Å (5 O), Zn at 2.22 Å (5 O)", "moved_from_there_Å": 0.62, "initial-state_shift_in_r²SCAN_eV": 1.1, "of_which_the_change_from_the_perfect_film_eV": 1.13, "shift_with_the_hole_eV": {"r²SCAN": 1.74, "LAK": 1.92, "HSE06": 1.79}}, {"line": "Zn 2p of atom 41", "is": "the most changed metal within 4 Å", "neighbours": "O at 1.89, 1.99, 2.00 and 2.02 Å; nearest metal Zn at 2.61 Å", "from_the_defect_Å": 3.93, "in_the_perfect_film": "O at 1.94, 2.01, 2.06, 2.17 and 2.22 Å; nearest metal Zn at 2.68 Å", "moved_from_there_Å": 0.26, "initial-state_shift_in_r²SCAN_eV": 0.16, "of_which_the_change_from_the_perfect_film_eV": 0.24, "shift_with_the_hole_eV": {"r²SCAN": 0.19, "LAK": 0.2, "HSE06": 0.16}}], "other_atoms_within_4_Å": {"columns": "the atom (and its neighbours), its distance from the defect in Å, its initial-state shift in r²SCAN, and the change in that from the perfect film, in eV", "rows": ["O 81 (InZn2) 1.75 0.12 0.26", "Zn 42 (4 O) 2.50 0.45 0.17", "In 11 (5 O) 2.58 0.06 0.09", "Zn 23 (5 O) 2.59 0.02 0.09", "Zn 27 (4 O) 2.60 0.29 0.04", "Zn 38 (4 O) 2.64 -0.05 0.07", "O 107 (In2Zn3) 2.65 0.24 -0.01", "Zn 44 (4 O) 2.92 0.05 -0.03", "O 73 (InZn3, was InZn4) 2.94 -0.04 0.09", "Zn 70 (4 O) 3.20 0.08 0.04", "O 113 (In2Zn2) 3.23 -0.15 0.05", "O 134 (InZn3) 3.36 0.28 0.24", "O 125 (In2Zn2) 3.43 0.08 -0.01", "Zn 47 (4 O) 3.54 0.10 0.01", "O 124 (In2Zn2) 3.57 0.23 0.09", "O 136 (InZn2) 3.60 -0.54 -0.01", "O 140 (Zn4) 3.68 -0.03 0.04", "In 7 (5 O) 3.81 0.01 0.15", "O 152 (In2Zn3) 3.86 0.51 0.22", "O 151 (InZn3) 3.89 0.01 -0.01", "O 77 (In3Zn) 3.90 -0.29 0.07"]}, "initial-state_shifts_in_r²SCAN_of_the_cell's_80_O_other_than_a_hydroxyl's": {"mean_change_from_the_perfect_film_of_the_12_within_4_Å_eV": 0.08, "greatest_eV": {"here": 0.6, "at_the_same_sites_in_the_perfect_film": 0.61}, "number_over_+0.8_eV": {"here": 0, "at_the_same_sites_in_the_perfect_film": 0}}, "rough_addition_to_the_shifts_beside_the_defect_if_it_were_alone,_with_no_background_or_free_carriers,_as_a_point_charge_in_the_film's_calculated_static_permittivity_eV": 0.2, "mean_seconds_for_one_hole_on_16_vCPUs,_with_the_last_two_starting_from_r²SCAN's_orbitals": {"the start in PBEsol": 146, "r²SCAN": 284, "LAK": 476, "HSE06": 1756}, "run_times": ["r²SCAN ground state, with core levels and field gradients, in VASP, 2 runs (153 to 154 atoms): 330 to 429 s each on 16 vCPUs (AMD EPYC, Intel Xeon).", "single points with a core hole in r²SCAN, then LAK, then HSE06, in VASP, 2 runs (154 atoms): 2,443 to 2,883 s each on 16 vCPUs (AMD EPYC, Intel Xeon).", "LAK ground state, with core levels and field gradients, in VASP (154 atoms): 546 s on 16 vCPUs (Intel Xeon).", "HSE06 ground state, with core levels and field gradients, in VASP (154 atoms): 2,289 s on 16 vCPUs (AMD EPYC)."]}